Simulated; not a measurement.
{"formula": "BaSrZnAl", "space_group": "R3m", "property": "optical response and colour of a metal", "method": {"name": "r²SCAN+rVV10", "program": "dft", "known_error": "In our tests on 21 metals, its reflectance near 633 nm missed the measured one by 4 percentage points in the median, but by 19 to 28 in copper, TiN and AuAl₂, and in an earlier test by 38 in VN."}, "notes": ["The spectrum is that of independent particles, without local fields or spin–orbit coupling. The free electrons' damping isn't calculated, but taken as 0.1 eV. The transitions between bands are smeared by 0.1 eV, and their lifetimes, which would smooth peaks and dips, are left out.", "A reflectance is a flat surface's at normal incidence, and the colour is that of its mirror reflection in daylight. They and ε are means over polarisations. The film is free-standing and has that mean ε, and the sunlight is AM1.5G. The sphere is far smaller than the wavelength, and a value for a range is a mean over photon energy.", "These are the figures of the magnetic order that is given, and can change much with that order. The plasma energy and colour can be far off if the moments are false. Local fields would change ε most for light polarised perpendicular to its layers.", "The lowest plasmon is taken as the first energy at which ε₁ rises through zero with an ε₂ under 2, or under 5 if that zero is sharp. The strongest peak of energy loss can lie far higher. Over 8 eV ε₁ often grazes zero, so the plasmon can be many eV wide, and another zero could have counted. Its energy hasn't been tested against measurement.", "The remaining notes are on the crystal's structure and ground state.", "r²SCAN+rVV10 can give a metal moments that are too large, or that the real one lacks, and can choose the wrong order."], "caution": "The crystal's structure or ground state is in some doubt; see the notes after the results.", "structure": {"cell": {"a": 4.528, "c": 25.295}, "sites": [["Ba", "3a", 0, 0, 0], ["Sr", "3a", 0, 0, 0.1765], ["Zn", "3a", 0, 0, 0.427], ["Al", "3a", 0, 0, 0.7592]], "relaxed_in": "r²SCAN+rVV10", "starting_structure": "a calculated one from the Alexandria database"}, "values": {"unscreened_plasma_energy_of_free_electrons_eV": 2.39, "least_unscreened_plasma_energy_over_polarisations_eV": 1.6, "polarisation_of_plasmon_and_onset": "across c", "lowest_plasmon_eV": 9.29, "interband_onset_eV": null, "reflectance_percent": {"450 nm": 44, "550 nm": 58, "633 nm": 61, "650 nm": 61}, "permittivity_at_633_nm": {"ε1": -7.4, "ε2": 8.9}, "interband_ε2": {"0.5 eV": 50, "0.75 eV": 39, "1 eV": 30, "1.25 eV": 24, "1.5 eV": 21, "2 eV": 8.4, "3 eV": 3.7, "5 eV": 3.3}, "plasmonic_quality_−ε1/ε2_at_633_nm": 0.83, "colour_CIELAB": {"L*": 80, "a*": -3, "b*": 14, "C*": 15}, "sunlight_absorbed_by_an_opaque_piece_percent": 42, "daylight_through_a_10_nm_film_percent": 52, "width_of_hyperbolic_range_eV": 0.0, "absorption_of_a_small_sphere_in_water_um2_per_um3": {"400 to 700 nm": 43, "700 to 1350 nm": 6.6}, "mean_interband_ε2_from_800_to_2500_nm": 32}, "ground_state": {"method": "r²SCAN+rVV10", "program": "dft", "energy_above_hull_meV_per_atom": 29, "magnetic_order": "ferromagnetic", "kind_of_order_is_decided_in_this_method": false}, "notes_on_the_results": {"notes": ["The free electrons' plasma energy is 2.39 eV (2.7 across c and 1.6 along c). The plasmon is given for light polarised across c, where the crystal conducts best. That polarisation's ε₁ first rises through zero at 0.34 eV, but with an ε₂ of 68 that is too damped to count as a plasmon. The lowest zero that is sharp, or has little loss, is the plasmon at 9.29 eV.", "Up to 8 eV, the mean ε₂ of the transitions between bands has local peaks of 50 at 0.5 eV and 6.5 at 4.0 eV. For light polarised across c, the ε₂ of the transitions between bands is already over 1 at 0.3 eV, the lowest energy that is looked at, so no onset is given. A clear window, in which it stays under 1 just above the plasmon, is looked for only where the plasmon lies under 5 eV.", "At 633 nm, by axis, ε is −9.5 + 10i across c and −3.2 + 6.1i along c. Depending on the polarisation, it reflects 67% across c and 49% along c, a contrast of 18 points.", "Between 0.5 and 5 eV, a small sphere of it in water absorbs with its most prominent peak at 2.76 eV, where its cross-section for each volume is 73 μm² per μm³ and ε is −2.9 + 3.0i for the polarisation that absorbs most. By 5 eV that cross-section has risen further, to 102. The sphere's plasmon needs ε₁ near −3.5 and a small ε₂.", "From 2.47 eV to 3.16 eV, ε₁ is negative for one polarisation and positive for another, and that is the widest of several such stretches. But to count as hyperbolic it has to be larger in size than ε₂ in both, and no such range is 0.05 eV wide. Within that stretch it comes nearest at 2.96 eV, where ε is −1.2 + 2.8i across c and 2.2 + 5.2i along c.", "The remaining notes are on the crystal's structure and ground state.", "The magnetic order is undecided, since no order with opposed spins was tried."]}, "run_times": {"this_property": ["r²SCAN+rVV10 single point with independent-particle optics (4 atoms, 1,728 k-points, 69 bands, k·p interpolation between the k-points, spin-polarised): 99 s on 16 vCPUs (AMD EPYC)."]}}